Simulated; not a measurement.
{"material": "amorphous SiO₂/largely crystalline HfO₂ with an oxide layer of 50% In and 50% Nb, at 10.9×10¹⁴ cations/cm²", "family": "thinner and thicker dipole layers between amorphous silica and largely crystalline hafnia", "design": {"dopant": "Nb", "codopant": "In", "share": 50, "cations": 12}, "added_cations_1e14_per_cm2": {"In": 5.44, "Nb": 5.44}, "method": "Learned potentials made this structure. NEP89 quenched the two films, and PET-MAD relaxed them, and then, with every mass set to 25 u, melted the middle of the stack at 5000 K, held it at 3200 K for 4.5 ps, cooled it to 1400 K in 9 ps and then to 100 K, and relaxed it. r²SCAN at 500 eV (PAW, Γ point, dipole correction) then relaxed it for up to 12 steps, towards 0.12 eV/Å. Atoms tagged 0 stayed where the potentials put them, and those tagged 2 moved as one body. The undoped stacks' and crystalline oxides' values were calculated beforehand in the DFT code, with the same PAW files. A threshold shift is the vacuum step of a blank, which is the same stack with a layer of HfO₂, less this stack's. The blank's layer has as many cations as this one. What HSE06 adds to the blank is taken from a blank with eight. No cell was tested for whether bonds still join the silica to the hafnia.", "check_against_measurements": "At this dose the method failed its check. With La, Al and Y, mean shifts from the blank were 0.37 V off, where predicting no shift gives 0.29, though the three came out in the measured order. From the stack with no layer, which wasn't the check's zero, they were 0.20 V off. The measured values were interpolated or scaled from other doses, and the other elements and quantities are unchecked at this one. No measured shift was compared for In. No measured shift was compared for Nb.", "limits": "There is no silicon channel, gate metal or fixed charge, and the layer was put at the interface by hand. The potentials have no explicit long-range electrostatics. PET-MAD's energies favour large dipoles more than r²SCAN's do, so it probably exaggerates differences between layers. The slab's free faces can set its gap. The melt's height is fixed by an assumed volume for each oxide, which the added thickness mostly repeats.", "note": "This is one small glass. Its step scatters from glass to glass by 0.6 to 1.2 V, depending on the layer, so only the mean of many is a prediction. A state's shares are as the DFT code divides it among the atoms, and another division would give other shares.", "zero_of_the_shifts": "The blank only adds HfO₂ to HfO₂, which should shift nothing, yet its vacuum step lies 0.41 ± 0.05 V from that of the stack with no layer, for an unknown cause. So the zero of these shifts is unsure by about that much, and those from the blank were mostly more negative than the measured ones. This layer's mean shift is negative from the blank and positive from the stack with no layer, so the calculation doesn't show which way it moves a threshold.", "threshold_shift_of_all_cells_V": {"mean": -0.185, "standard_error": 0.071, "cells": 127, "mean_from_the_stack_with_no_layer": 0.226}, "r2SCAN": {"vacuum_step_hafnia_less_silica_eV": -2.066, "slab_gap_eV": 3.422, "highest_filled_state_shares": {"O": 0.95, "Si": 0.0, "Hf": 0.03, "In": 0.01, "Nb": 0.01}, "lowest_empty_state_shares": {"O": 0.33, "Si": 0.0, "Hf": 0.03, "In": 0.02, "Nb": 0.62}, "threshold_shift_V": -0.725, "largest_force_left_eV_per_angstrom": 0.09, "dopants": {"In": {"effective_coordination_number": 5.02, "oxygen_bond_angstrom": 2.13, "share_of_its_oxygens_on_Si": 0.25, "share_of_its_oxygens_on_Hf": 0.5}, "Nb": {"effective_coordination_number": 4.67, "oxygen_bond_angstrom": 1.924, "share_of_its_oxygens_on_Si": 0.21, "share_of_its_oxygens_on_Hf": 0.29}}, "Si_O_Si_bridges": 43, "oxygens_on_one_Si": 10, "O_O_bonds": 0}, "structure_from_the_learned_potentials": {"cell_angstrom": [10.5, 10.5, 31.0], "elements": "O O O O O O Si O O O O Si O Si O O O O O O Si Si O O O Si O O Si Si O O Si O O O Si Si O O O Si O Si O Si O O O O O Si Si Si O O Si Si O Si O Si O Si O O O Si O O O Si O Hf Hf O O Hf O Hf Hf O O Hf O O Hf O O O O O Hf Hf Hf O O O O O O Hf O Hf O O O Hf O Hf O Hf Hf Hf O O Hf O O O O O O Hf O O O O O O O O Hf O O O Hf Hf O O Hf Hf O O In O O O Nb O O O O O O O Nb O Nb In O O O O In O O O In Nb O O In In O Nb O Nb O O", "tags": "011100101001001010101011100101000010110010110100011001110010010011011101122211221122222221111111222122221222111221111121211112221121122121222111111111111111111111111111111111111111", "positions_angstrom": [[5.513, 0.102, 5.663], [9.678, 0.734, 10.024], [10.405, 6.517, 12.234], [6.091, 6.969, 10.551], [1.048, 9.253, 6.426], [4.401, 6.578, 8.551], [4.325, 3.325, 9.744], [0.268, 1.223, 5.621], [5.753, 0.834, 12.817], [9.171, 1.807, 7.608], [7.974, 6.078, 5.493], [5.696, 3.529, 16.488], [6.774, 4.021, 6.472], [9.333, 6.546, 8.235], [8.309, 0.475, 12.361], [2.059, 8.61, 8.74], [9.66, 8.93, 11.214], [5.366, 3.629, 8.553], [9.302, 6.693, 9.852], [2.837, 3.448, 9.113], [5.114, 7.681, 9.498], [8.251, 4.642, 6.272], [4.574, 4.445, 10.897], [7.96, 7.248, 12.236], [6.644, 2.874, 11.596], [6.03, 10.327, 8.677], [4.247, 4.987, 6.509], [4.556, 1.905, 10.54], [10.263, 1.562, 8.76], [2.518, 8.775, 10.257], [8.074, 7.434, 7.68], [4.642, 2.486, 6.254], [9.298, 1.867, 5.988], [9.106, 3.44, 5.55], [0.381, 0.471, 12.405], [2.879, 0.58, 6.162], [5.943, 1.396, 11.28], [1.463, 6.209, 11.874], [4.71, 0.629, 8.136], [7.489, 8.835, 5.566], [2.957, 0.765, 13.036], [4.408, 0.924, 6.546], [1.897, 7.589, 11.131], [1.848, 0.857, 11.864], [7.22, 0.104, 7.623], [5.52, 3.977, 12.135], [5.75, 8.758, 8.44], [9.016, 5.047, 7.661], [2.831, 7.26, 6.606], [1.828, 2.376, 11.316], [2.187, 10.269, 10.723], [1.318, 0.357, 6.542], [1.547, 7.996, 7.332], [1.559, 3.478, 10.157], [2.438, 6.007, 13.141], [1.454, 4.938, 10.842], [7.268, 7.373, 6.247], [4.265, 6.544, 6.929], [6.474, 0.311, 10.171], [5.257, 3.793, 6.941], [1.049, 0.831, 8.079], [6.396, 6.854, 12.157], [5.643, 7.14, 6.287], [7.098, 10.354, 6.011], [4.566, 3.216, 13.22], [4.114, 8.59, 10.383], [0.276, 7.023, 7.615], [9.582, 0.033, 11.508], [5.451, 7.761, 13.088], [0.255, 3.026, 9.319], [8.124, 0.929, 5.349], [9.32, 7.355, 11.358], [2.21, 1.906, 21.669], [0.414, 1.821, 25.22], [0.415, 7.076, 25.218], [5.667, 2.974, 25.641], [2.167, 9.843, 21.934], [5.698, 3.634, 19.864], [9.168, 8.225, 25.643], [9.166, 9.661, 24.114], [0.44, 0.756, 21.501], [9.205, 9.875, 21.959], [2.16, 8.223, 25.644], [7.414, 7.077, 25.223], [7.414, 0.571, 23.633], [3.914, 0.571, 23.631], [2.165, 4.41, 24.121], [5.665, 8.225, 25.651], [9.165, 5.783, 25.592], [7.162, 2.275, 20.467], [2.605, 2.658, 18.407], [9.141, 7.182, 21.701], [4.069, 6.46, 17.688], [2.094, 8.528, 20.062], [7.498, 0.639, 21.555], [0.438, 9.82, 20.036], [7.418, 3.298, 23.827], [3.915, 5.823, 23.636], [0.418, 5.814, 23.639], [9.031, 9.111, 18.166], [0.416, 3.288, 23.829], [3.914, 7.074, 25.222], [5.662, 0.533, 25.588], [2.164, 9.658, 24.113], [7.789, 7.154, 19.556], [0.415, 8.538, 23.82], [2.168, 5.781, 25.593], [5.666, 4.414, 24.117], [0.305, 3.953, 16.37], [3.796, 0.601, 21.559], [2.281, 5.562, 17.465], [5.664, 9.662, 24.119], [9.168, 4.412, 24.12], [7.431, 6.01, 21.465], [4.483, 7.55, 15.963], [9.18, 4.626, 21.945], [2.039, 3.348, 20.225], [5.7, 7.172, 21.396], [2.163, 2.97, 25.649], [7.567, 4.69, 19.88], [3.915, 3.296, 23.832], [3.038, 2.236, 15.336], [0.352, 2.146, 20.029], [3.893, 5.997, 21.44], [10.455, 7.617, 16.28], [9.164, 0.531, 25.587], [3.916, 8.545, 23.834], [0.414, 0.564, 23.635], [0.316, 7.281, 19.758], [9.193, 1.845, 21.814], [7.414, 5.824, 23.639], [0.421, 4.662, 19.906], [9.203, 8.663, 20.237], [9.165, 2.973, 25.646], [5.663, 5.783, 25.591], [5.624, 10.206, 21.972], [7.415, 1.827, 25.216], [0.392, 5.989, 21.496], [7.414, 8.545, 23.832], [2.163, 0.528, 25.585], [3.914, 1.823, 25.217], [9.115, 3.237, 20.318], [2.122, 7.18, 21.607], [3.687, 7.156, 19.65], [5.585, 8.718, 19.949], [5.51, 2.763, 17.946], [4.42, 4.567, 16.359], [3.799, 4.528, 20.069], [7.283, 6.274, 17.961], [4.522, 1.95, 20.285], [7.524, 9.856, 15.472], [4.855, 10.231, 15.091], [2.29, 8.71, 14.796], [7.098, 4.42, 16.575], [10.423, 10.174, 15.969], [2.676, 0.121, 17.015], [5.786, 9.133, 16.267], [5.639, 5.405, 18.509], [9.072, 8.89, 16.412], [2.366, 3.668, 16.604], [2.097, 4.671, 21.973], [5.824, 2.332, 15.369], [9.034, 5.54, 17.611], [2.039, 8.182, 17.917], [4.055, 1.126, 18.252], [3.742, 9.892, 19.843], [8.622, 2.329, 15.337], [5.71, 4.639, 21.87], [7.513, 1.057, 14.135], [4.248, 1.559, 14.167], [6.246, 5.302, 12.679], [7.481, 7.523, 16.455], [0.451, 6.279, 17.89], [3.668, 7.397, 13.967], [7.421, 9.729, 20.141], [1.626, 9.303, 16.368], [5.703, 7.833, 18.053], [9.017, 3.542, 16.66], [5.578, 10.289, 17.665], [8.906, 2.747, 18.274]]}, "structure_after_r2SCAN": {"cell_angstrom": [10.5, 10.5, 31.0], "elements": "O O O O O O Si O O O O Si O Si O O O O O O Si Si O O O Si O O Si Si O O Si O O O Si Si O O O Si O Si O Si O O O O O Si Si Si O O Si Si O Si O Si O Si O O O Si O O O Si O Hf Hf O O Hf O Hf Hf O O Hf O O Hf O O O O O Hf Hf Hf O O O O O O Hf O Hf O O O Hf O Hf O Hf Hf Hf O O Hf O O O O O O Hf O O O O O O O O Hf O O O Hf Hf O O Hf Hf O O In O O O Nb O O O O O O O Nb O Nb In O O O O In O O O In Nb O O In In O Nb O Nb O O", "tags": "011100101001001010101011100101000010110010110100011001110010010011011101122211221122222221111111222122221222111221111121211112221121122121222111111111111111111111111111111111111111", "positions_angstrom": [[5.513, 0.102, 5.663], [9.678, 0.682, 9.974], [10.436, 6.501, 12.24], [6.13, 6.926, 10.506], [1.048, 9.253, 6.426], [4.401, 6.578, 8.551], [4.32, 3.325, 9.726], [0.268, 1.223, 5.621], [5.723, 0.754, 12.7], [9.171, 1.807, 7.608], [7.974, 6.078, 5.493], [5.704, 3.467, 16.153], [6.774, 4.021, 6.472], [9.333, 6.546, 8.235], [8.257, 0.46, 12.236], [2.059, 8.61, 8.74], [9.652, 8.885, 11.205], [5.366, 3.629, 8.553], [9.326, 6.649, 9.85], [2.837, 3.448, 9.113], [5.135, 7.668, 9.487], [8.251, 4.642, 6.272], [4.553, 4.436, 10.887], [8.0, 7.142, 12.219], [6.624, 2.863, 11.59], [6.03, 10.327, 8.677], [4.247, 4.987, 6.509], [4.556, 1.896, 10.493], [10.263, 1.562, 8.76], [2.538, 8.752, 10.252], [8.074, 7.434, 7.68], [4.642, 2.486, 6.254], [9.298, 1.867, 5.988], [9.106, 3.44, 5.55], [0.322, 0.452, 12.361], [2.879, 0.58, 6.162], [5.945, 1.396, 11.214], [1.473, 6.163, 11.839], [4.71, 0.629, 8.136], [7.489, 8.835, 5.566], [2.822, 0.814, 13.064], [4.408, 0.924, 6.546], [1.94, 7.56, 11.142], [1.782, 0.849, 11.829], [7.22, 0.104, 7.623], [5.477, 3.945, 12.13], [5.75, 8.758, 8.44], [9.016, 5.047, 7.661], [2.831, 7.26, 6.606], [1.794, 2.359, 11.28], [2.205, 10.236, 10.748], [1.318, 0.357, 6.542], [1.547, 7.996, 7.332], [1.546, 3.468, 10.125], [2.458, 5.888, 13.082], [1.42, 4.932, 10.781], [7.268, 7.373, 6.247], [4.265, 6.544, 6.929], [6.502, 0.311, 10.144], [5.257, 3.793, 6.941], [1.049, 0.831, 8.079], [6.433, 6.799, 12.106], [5.643, 7.14, 6.287], [7.098, 10.354, 6.011], [4.506, 3.141, 13.161], [4.134, 8.56, 10.393], [0.276, 7.023, 7.615], [9.552, -0.009, 11.446], [5.533, 7.776, 13.007], [0.231, 3.023, 9.314], [8.124, 0.929, 5.349], [9.348, 7.306, 11.344], [2.178, 1.718, 21.263], [0.373, 1.636, 24.831], [0.374, 6.891, 24.829], [5.626, 2.79, 25.253], [2.128, 9.656, 21.553], [5.657, 3.461, 19.504], [9.127, 8.041, 25.254], [9.124, 9.476, 23.725], [0.403, 0.572, 21.111], [9.172, 9.698, 21.579], [2.118, 8.039, 25.255], [7.373, 6.893, 24.834], [7.373, 0.387, 23.245], [3.873, 0.387, 23.242], [2.124, 4.226, 23.732], [5.624, 8.041, 25.262], [9.124, 5.599, 25.203], [7.145, 2.116, 20.092], [2.522, 2.472, 18.093], [9.118, 7.007, 21.35], [4.011, 6.375, 17.364], [2.068, 8.348, 19.697], [7.475, 0.472, 21.167], [0.409, 9.638, 19.651], [7.377, 3.113, 23.438], [3.873, 5.638, 23.247], [0.376, 5.63, 23.25], [9.059, 8.828, 17.795], [0.375, 3.104, 23.44], [3.873, 6.889, 24.834], [5.62, 0.349, 25.199], [2.122, 9.474, 23.724], [7.723, 7.002, 19.254], [0.373, 8.354, 23.431], [2.126, 5.597, 25.204], [5.625, 4.23, 23.728], [0.372, 4.073, 16.109], [3.76, 0.424, 21.148], [2.338, 5.3, 17.432], [5.623, 9.478, 23.73], [9.127, 4.228, 23.731], [7.396, 5.834, 21.097], [4.414, 7.507, 15.685], [9.118, 4.445, 21.574], [1.965, 3.191, 19.864], [5.673, 7.0, 21.067], [2.121, 2.786, 25.26], [7.531, 4.535, 19.485], [3.874, 3.112, 23.443], [3.422, 1.972, 15.568], [0.292, 1.96, 19.659], [3.868, 5.823, 21.079], [10.502, 7.46, 15.865], [9.122, 0.346, 25.198], [3.874, 8.361, 23.445], [0.373, 0.38, 23.246], [0.294, 7.097, 19.386], [9.158, 1.664, 21.447], [7.372, 5.64, 23.25], [0.338, 4.475, 19.566], [9.184, 8.471, 19.874], [9.124, 2.789, 25.258], [5.622, 5.599, 25.202], [5.597, 10.003, 21.578], [7.374, 1.643, 24.827], [0.352, 5.815, 21.121], [7.373, 8.361, 23.443], [2.122, 0.344, 25.196], [3.872, 1.639, 24.828], [9.074, 3.068, 19.951], [2.086, 6.998, 21.232], [3.709, 7.025, 19.339], [5.567, 8.583, 19.63], [5.475, 2.678, 17.582], [4.44, 4.52, 15.981], [3.771, 4.319, 19.769], [7.222, 6.14, 17.642], [4.541, 1.742, 19.892], [7.528, 9.78, 15.232], [4.849, 10.13, 14.847], [2.257, 8.704, 14.368], [7.1, 4.37, 16.29], [10.374, 10.005, 15.618], [2.554, -0.136, 16.78], [5.807, 8.993, 16.001], [5.576, 5.296, 18.202], [9.058, 8.684, 16.033], [2.393, 3.565, 16.317], [2.037, 4.496, 21.607], [6.008, 2.27, 15.06], [9.014, 5.51, 17.293], [2.062, 7.89, 17.511], [3.998, 1.019, 17.776], [3.688, 9.709, 19.47], [8.789, 2.398, 14.974], [5.695, 4.461, 21.503], [7.544, 1.057, 14.024], [4.299, 1.401, 14.032], [6.203, 5.273, 12.676], [7.429, 7.392, 16.079], [0.487, 6.119, 17.482], [3.684, 7.385, 13.685], [7.428, 9.585, 19.735], [1.562, 9.101, 15.988], [5.72, 7.701, 17.728], [9.056, 3.566, 16.339], [5.567, 10.162, 17.378], [8.922, 2.654, 17.875]]}, "run_times": ["melt and quench of 2 cells with the learned potential PET-MAD, 64 runs (180 atoms): 2,372 to 5,645 s each on 4 vCPUs (AMD EPYC, Intel Xeon).", "r²SCAN relaxation, 128 runs (180 atoms): 135 to 1,018 s each on 16 vCPUs (AMD EPYC, Intel Xeon).", "HSE06 single point, 4 runs (180 atoms): 771 to 895 s each on 16 vCPUs (AMD EPYC)."]}